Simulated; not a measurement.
{"formula": "CaMg5Ag6", "space_group": "Immm", "property": "electric field gradients and quadrupole couplings", "method": {"name": "r²SCAN", "program": "dft", "known_error": "In our tests on 74 crystals, 83 quadrupole couplings of various elements lay typically 10% from the measured ones, and within 25% four times in five, though small ones can be far off."}, "notes": ["The gradients are for atoms at rest. Vzz is the tensor's principal value of largest size. A coupling is the size of eQVzz/h, for the isotope's tabulated quadrupole moment Q (Stone, IAEA, INDC(NDS)-0833, 2021). A site's number counts its element's sites in the structure's order."], "caution": "Some of these results are doubtful; see the notes after them.", "values": {"sites": {"Ca": {"Vzz_1e21_V_per_m2": 0.84, "asymmetry": 0.3, "isotope": "43Ca", "quadrupole_coupling_size_MHz": 0.829, "highest_NQR_line_MHz": 0.176}, "Mg1": {"Vzz_1e21_V_per_m2": 0.4, "asymmetry": 0.66, "Vzz_axis": "along c", "isotope": "25Mg", "quadrupole_coupling_size_MHz": 1.92, "highest_NQR_line_MHz": 0.537}, "Mg2": {"Vzz_1e21_V_per_m2": 0.16, "asymmetry": 0.4, "Vzz_axis": "along b", "isotope": "25Mg", "quadrupole_coupling_size_MHz": 0.789, "highest_NQR_line_MHz": 0.23}, "Mg3": {"Vzz_1e21_V_per_m2": -0.25, "asymmetry": 0.72, "Vzz_axis": "along c", "isotope": "25Mg", "quadrupole_coupling_size_MHz": 1.19, "highest_NQR_line_MHz": 0.331}, "Ag1": {"Vzz_1e21_V_per_m2": 2.74, "asymmetry": 0.1}, "Ag2": {"Vzz_1e21_V_per_m2": 2.91, "asymmetry": 0.63}}}, "structure": {"cell": {"a": 4.774, "b": 6.792, "c": 14.232}, "sites": [["Ca", "2a", 0, 0, 0], ["Mg", "2d", 0.5, 0, 0.5], ["Mg", "4i", 0, 0, 0.3319], ["Mg", "4j", 0.5, 0, 0.1629], ["Ag", "4h", 0, 0.2273, 0.5], ["Ag", "8l", 0, 0.2621, 0.1741]], "relaxed_in": "r²SCAN", "starting_structure": "a calculated one from the Alexandria database"}, "ground_state": {"method": "r²SCAN", "program": "dft", "energy_above_hull_meV_per_atom": 35, "magnetic_order": "none"}, "notes_on_the_results": {"notes": ["At Mg1, a coarser mesh of k-points changes the gradient by 16%.", "At Mg2, a coarser mesh of k-points changes the gradient by 16%.", "At Mg3, a coarser mesh of k-points changes the gradient by 10%.", "At Ca, Ag1 and Ag2, a coarser mesh of k-points may change the gradient by up to a quarter, or by 0.04 × 10²¹ V/m² where it is small."]}, "run_times": {"this_property": ["r²SCAN single point with electric field gradients, 2 runs (12 atoms): 10 s (432 k-points) and 19 s (960 k-points) on 16 vCPUs (AMD EPYC)."]}}